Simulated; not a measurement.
{"step": "HI* + O* → OH* + I*", "covered_by": "O*, 12 in the cell, or 10.7 a nm²", "face": "Mo(110)", "about": "Part of a network of reactions for the thermal atomic layer deposition of Mo on itself. The slab was cut from the crystal at rev-vdW-DF2's lattice (a = 3.149 Å), and is 6.7 Å thick, with its lowest 50% of atoms held. In rev-vdW-DF2's tests of this slab with Cl, CO and an adatom, a finer k-mesh than the energies' moved an energy of adsorption by up to 0.03 eV (1.5%), a wider cell (where the site was the same) by 0.02 eV (0.8%), and more held layers by 0.02 eV (0.9%), where the percentages are of those energies' mean size. ", "method": "Plane-wave PAW DFT in our DFT code. rev-vdW-DF2 made the structures and vibrations, from starts that learned potentials proposed, and r²SCAN+rVV10, optB88-vdW and RPBE are single points on those structures. optB88-vdW is close kin to rev-vdW-DF2, so their agreement shows little. RPBE has no dispersion, so it binds large fragments too weakly, to the slab and to each other. A star marks what is adsorbed. Energies are electronic, with no zero-point energy unless they say so. PET-MAD ran with D3 dispersion. The slab is Mo64, with its lowest 32 atoms held, in a cell of 1.12 nm² by 22.5 Å, with a dipole correction. Its k-mesh is 2×2 shifted for structures and 3×3 for energies, which are extrapolated from a Gaussian smearing of 0.2 eV. Each energy had a search for lower electronic states. rev-vdW-DF2's also tested for a magnet, and the other methods have spin only where it found one. In a bond or a structure the slab's atoms are marked (s) and the layer's (l), and z is from the slab's highest atom under the layer alone. Atoms count as bonded within 1.22 times the sum of their covalent radii plus 0.1 Å, and hollows of different stacking aren't told apart. Wavenumbers are with the slab held still, so by the reduced mass the stretch of a bond to one of its atoms is too low, by up to about half where that atom is much the lighter. The layer is held still too, so the stretch of a heavy atom's bond to one of its light atoms can be several times too low. The layer's copies are spectators, and whatever the equation names is added to them. Every structure has that same count, which stay whole on the slab but are arranged anew, and its energy is taken against the layer alone, as its own search arranged it, which needn't be the lowest way. What is added can squeeze the spectators into the rest of a small cell, which can cost more than on a wide face at this coverage. Only a metal atom that is added, bare or in a complex, may bond to spectators, and not if one of its ligands is their like. Any other bond to one counts as another species, and so as another step. Whether such a layer would form, or last at a process's temperature, isn't tested here. Each reactant and product is at its lowest found, in a cell of its own with the whole layer.", "the_layer_alone_in_rev-vdW-DF2": {"copies_by_their_bonds": {"O to 3 Mo": 11, "O to 4 Mo": 1}}, "search": "The learned potential PET-MAD began 18 scans and 40 guesses with the bonds half made, tried tops in 64 further arrangements of the spectators, and refined the lowest. DFT tried 2 of its lowest paths, and a lower one may exist. Moves between sites, of the spectators too, are taken to be faster than the step.", "known_errors": ["Against 15 barriers of small molecules on Ru, Rh, Ir and NiAl, derived from measurements (three are those of functionals that match molecular beams, one of them RPBE), the mean absolute error was 0.41 eV (46% of the mean size) in rev-vdW-DF2, 0.50 (55%) in r²SCAN+rVV10, 0.35 (39%) in optB88-vdW and 0.16 (18%) in RPBE. On average rev-vdW-DF2 put the 7 from the gas 0.56 eV (77%) too low, the 5 splittings on the surface 0.29 eV (31%) too low and the 3 recombinations 0.28 eV (22%) too high. In rev-vdW-DF2, 29 differences between them of over 0.2 eV (0.87 on average) were 58% off, and 86% had the right sign. So rev-vdW-DF2 missed our pass mark (0.2 eV and 25%, with differences under 50% off and 85% right in sign). RPBE met it. Trends between faces are barely tested. No measured case had a halogen, a precursor or a large ligand, or was on Mo or a silicide.", "That check is of clean faces. Among spectators only two values were checked, water's binding among O on Ru and CO's barrier to burning among O on Rh (with 0.44 of a layer, against the measured 0.5), and the mean absolute error was 0.18 eV (20% of the mean size) in rev-vdW-DF2, 0.33 (37%) in r²SCAN+rVV10, 0.18 (21%) in optB88-vdW and 0.27 (30%) in RPBE. These are too few for a pass.", "A lower arrangement may exist. A fragment that is no step's reactant has seldom had such a start.", "Of 161 random states and tops on covered faces, a search twice as long from another seed found one lower by over 0.1 eV for 29 (18%), by 1.12 eV at most, and only a higher one for 25. It found one for 1 of the 2 that had none.", "In 14 random cases with no spin in the narrower cells, VASP's r²SCAN+rVV10 gave the saddles' heights over their two ends within 0.008 eV of this program's on average (1.0% of their mean size), and 0.04 eV at worst."], "outcome": "The top is a saddle that was converged on DFT's forces, with a negative curvature along its mode. DFT relaxations from its two sides gave the structures before and after it. Those could stop at 0.05 eV/Å, so either may be a shelf and no true minimum.", "top_above_the_reactants_eV": {"covered": {"r²SCAN+rVV10": 0.71, "optB88-vdW": 0.66, "RPBE": 0.99}, "clean": {"rev-vdW-DF2": 0.1, "r²SCAN+rVV10": 0.1, "optB88-vdW": 0.12, "RPBE": 0.18}}, "top_above_the_products_eV": {"covered": {"rev-vdW-DF2": 1.94, "r²SCAN+rVV10": 2.09, "optB88-vdW": 1.88, "RPBE": 1.96, "range": "0.21 eV, 11% of their mean size (0.21 eV without RPBE)"}, "clean": {"rev-vdW-DF2": 1.43, "r²SCAN+rVV10": 1.59, "optB88-vdW": 1.44, "RPBE": 1.45}}, "reaction_energy_eV": {"covered": {"rev-vdW-DF2": -1.24, "r²SCAN+rVV10": -1.39, "optB88-vdW": -1.21, "RPBE": -0.97, "range": "0.42 eV, 35% of their mean size (0.18 eV without RPBE)", "signs": "agree"}, "clean": {"rev-vdW-DF2": -1.33, "r²SCAN+rVV10": -1.49, "optB88-vdW": -1.32, "RPBE": -1.26}}, "rise_of_the_top_from_the_clean_face_eV": {"r²SCAN+rVV10": 1.19, "optB88-vdW": 1.11, "RPBE": 1.39, "signs": "agree"}, "rates": {"about": "By transition-state theory, at kT/h over the highest in free energy of the top and the two sides, with no tunnelling, diffusion or count of equivalent paths. Where two fragments meet, a constant is per site, and is to be multiplied by both coverages. The adsorbate's atoms vibrate harmonically on a rigid slab, with imaginary modes and those under 50 cm⁻¹ raised to that, which understates the entropy of what is loosely bound. They leave out the layer's own vibrations and the entropy of its arrangements.", "°C": [200, 300, 400], "forward": {"rev-vdW-DF2_zero_point_change_to_the_top_eV": -0.04, "rev-vdW-DF2_prefactor_over_the_top_at_300_°C_per_s": "4.6e+12", "log10_rate_constant_per_s": {"rev-vdW-DF2": [5.7, 6.9, 7.8], "r²SCAN+rVV10": [5.6, 6.8, 7.7], "optB88-vdW": [6.0, 7.2, 8.0], "RPBE": [2.6, 4.4, 5.6], "range": [3.4, 2.8, 2.4], "range_without_RPBE": [0.4, 0.4, 0.3]}}, "backward": {"rev-vdW-DF2_zero_point_change_to_the_top_eV": -0.17, "rev-vdW-DF2_prefactor_over_the_top_at_300_°C_per_s": "1.9e+13", "log10_rate_constant_per_s": {"rev-vdW-DF2": [-5.6, -2.3, 0.1], "r²SCAN+rVV10": [-7.3, -3.7, -1.1], "optB88-vdW": [-5.0, -1.8, 0.5], "RPBE": [-5.8, -2.5, -0.1], "range": [2.3, 1.9, 1.6], "range_without_RPBE": [2.3, 1.9, 1.6]}}}, "in_rev-vdW-DF2": {"apart": {"HI*": "I to 1 Mo", "O*": "O to 3 Mo", "I*": "I to 3 Mo", "OH*": "O to 3 Mo"}, "along_the_path": {"before": {"eV_against_the_top_on_the_structures_mesh": -0.13, "parting_I1–H2_Å": 1.64, "forming_H2–O3_Å": 2.83, "bonded": "I to 1 Mo; O to 4 Mo"}, "top": {"eV_against_the_top_on_the_structures_mesh": 0.0, "parting_I1–H2_Å": 1.72, "forming_H2–O3_Å": 1.61, "bonded": "I to 1 Mo; O to 4 Mo"}, "after": {"eV_against_the_top_on_the_structures_mesh": -0.98, "parting_I1–H2_Å": 3.08, "forming_H2–O3_Å": 0.98, "bonded": "I to 3 Mo; O to 3 Mo"}}, "at_the_top": {"bonds_to_the_slab_Å": {"I1–Mo(s)": [3.01], "O3–Mo(s)": [2.13, 2.15, 2.18, 2.2]}, "own_bonds_Å": {"I1–H2": 1.72}, "bader_charge_e": -0.92, "bader_charges_e": {"I1": 0.0, "H2": 0.16, "O3": -1.08}, "work_function_eV": {"the_layer_alone": 5.94, "with_it": 5.52}, "wavenumbers_cm-1": "478i 34 56 94 303 430 492 588 1489", "to_the_nearest_spectators_Å": ["O3–O(l) 2.67", "O3–O(l) 3.11", "O3–O(l) 3.20"], "structure_Å": "I1 0.00 0.00 2.85; H2 -1.22 -1.13 2.39; O3 -1.73 -1.64 0.95; Mo(s) -0.80 0.02 -0.05; Mo(s) -3.40 -0.69 -0.12; Mo(s) -2.53 -3.27 -0.17; Mo(s) 0.00 -2.53 -0.04; O(l) -0.98 -4.20 0.89; O(l) -4.83 -1.37 1.12; O(l) -3.94 -3.95 1.13"}}, "doubts": ["Some of these results are doubtful; see the notes after them."], "notes_on_the_results": {"doubts": ["In rev-vdW-DF2 1 of 5 starts of HI* on the clean face didn't stay as they were. The lowest of those became H* + I*, 2.49 eV below the given state, which may be short-lived."]}, "run_times": ["a search for a fragment's layers with the learned potential PET-MAD (89 atoms): 1,288 s on 16 vCPUs (AMD EPYC).", "anneals by molecular dynamics, and relaxations with a learned potential, and not DFT (76 atoms): 125 s on one shared H100.", "relaxations with a learned potential, and not DFT (76 atoms): 2 s on one shared H100.", "rev-vdW-DF2 relaxation of a slab in our DFT code, 5 runs (76 atoms): 40 to 134 s each on 16 vCPUs (AMD EPYC, Intel Xeon).", "rev-vdW-DF2 single point on a slab in our DFT code, with a search for lower electronic states, 3 runs (76 to 79 atoms): 17 to 896 s each on 16 vCPUs (AMD EPYC, Intel Xeon).", "a search for a fragment's poses with the learned potential PET-MAD (66 atoms): 102 s on 16 vCPUs (AMD EPYC).", "a search for a step's saddles with the learned potential PET-MAD, 2 runs (67 to 79 atoms): 783 to 1,376 s each on 16 vCPUs (AMD EPYC).", "a search for a fragment's poses among spectators with the learned potential PET-MAD (78 atoms): 318 s on 16 vCPUs (Intel Xeon).", "rev-vdW-DF2 search for a saddle and its ends in our DFT code, with the learned potential PET-MAD choosing the steps (79 atoms): 642 s on 16 vCPUs (Intel Xeon).", "r²SCAN+rVV10 single point on a slab in our DFT code, with a search for lower electronic states, 2 runs (76 to 79 atoms): 117 to 642 s each on 16 vCPUs (AMD EPYC, Intel Xeon).", "optB88-vdW single point on a slab in our DFT code, with a search for lower electronic states, 2 runs (76 to 79 atoms): 35 to 180 s each on 16 vCPUs (AMD EPYC, Intel Xeon).", "RPBE single point on a slab in our DFT code, with a search for lower electronic states, 2 runs (76 to 79 atoms): 31 to 65 s each on 16 vCPUs (AMD EPYC, Intel Xeon).", "rev-vdW-DF2 force constants of an adsorbate by finite differences in our DFT code (79 atoms): 264 s on 16 vCPUs (AMD EPYC)."]}